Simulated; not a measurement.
{"formula": "Ga2O3", "space_group": "Pbcn", "property": "lattice thermal conductivity", "of": {"temperature_K": 600}, "method": {"name": "the phonons' Boltzmann equation with three-phonon, four-phonon and isotope scattering, and wave-like tunnelling between branches, on forces from r²SCAN", "program": "The DFT code, phono3py 4.13 and FourPhonon 1.3, with our own scripts for the force constants", "known_error": "In our test of r²SCAN near 300 K on 7 crystals with such strongly damped phonons, it was typically a factor of 1.4 from the measured value, and mostly too low."}, "notes": ["The conductivity is a mean over directions, for the perfect lattice as it is at 0 K, whether or not that survives to this temperature.", "The force constants were fitted to the forces in 70 randomly displaced supercells, with Born charges found by perturbation theory with r²SCAN.", "The strongest bonds set the cubic forces' share, which says little of a loosely held atom.", "The carriers' medians are weighted by the heat that each mode carries, and that of the free path needn't be the product of the other two. These medians follow whichever modes still carry the heat, so more scattering can raise them.", "Branches are counted from the lowest at each wavevector.", "The phonons' mesh has 315 wavevectors, and a listed mode's share of the heat is that of all its equivalent wavevectors together. The modes nearest Γ also stand for the longer waves that the mesh misses, so their shares, and those of the lowest frequencies, depend on the mesh.", "Tunnelling between branches is in the conductivity, and is left out of the shares of the heat and of the medians.", "The grains' walls are taken to scatter every phonon. The values by axis within one grain have the bulk crystal's tunnelling.", "An element's sites are numbered in the order in which the structure lists them.", "Wavevectors q are in the reciprocal axes of the conventional cell.", "The remaining notes are on the crystal's structure and ground state.", "The gap in r²SCAN is typically 20 to 30% too narrow, by our tests."], "caution": "Some of these results are doubtful; see the notes after them.", "structure": {"cell": {"a": 7.351, "b": 4.996, "c": 5.11}, "sites": [["Ga", "8d", 0.1138, 0.2473, 0.0286], ["O", "4c", 0, 0.9525, 0.25], ["O", "8d", 0.1538, 0.3925, 0.3971]], "relaxed_in": "r²SCAN", "starting_structure": "a calculated one from the Materials Cloud three-dimensional crystals database, as copied in the data set Massive Atomic Diversity"}, "values": {"conductivity_W_per_m_K": 4.9, "conductivity_by_axis_W_per_m_K": {"a": 4.8, "b": 5.1, "c": 4.7}, "isotopically_pure_conductivity_W_per_m_K": 4.9, "conductivity_in_100_nm_grains_W_per_m_K": 4.1, "conductivity_by_axis_within_one_100_nm_grain_W_per_m_K": {"a": 4.0, "b": 4.2, "c": 4.1}, "frequency_below_which_heat_is_carried_in_100_nm_grains_cm-1": {"50%": 109, "90%": 309}, "percent_of_heat_by_the_lowest_three_branches_in_100_nm_grains": 58, "lattice_thermal_diffusivity_mm2_per_s": 1.2, "isochoric_heat_capacity_MJ_per_m3_K": 4.06, "heat_carriers": {"median_free_path_nm": 14, "median_speed_km_per_s": 3.7, "median_lifetime_ps": 2.9, "percent_of_heat_capacity_that_carries_half_the_heat": 0.72}, "frequency_below_which_heat_is_carried_cm-1": {"50%": 90, "90%": 273}, "percent_of_heat_by_frequency_cm-1": {"0 to 50": 14, "50 to 100": 41, "100 to 150": 17, "150 to 200": 8, "200 to 250": 7, "250 to 300": 4, "300 to 350": 2, "350 to 400": 1, "400 to 450": 1, "over 450": 4}, "percent_of_heat_by_branch": {"1": 19, "2": 24, "3": 22, "4": 4, "5": 3, "6": 2, "7 to 60": 26}, "modes_that_carry_the_most_heat": [{"branch": 3, "at": "q = (0, 1/9, 0)", "equivalent_wavevectors": 2, "frequency_cm-1": 59, "speed_km_per_s": 7.8, "lifetime_ps": 16, "percent_of_heat": 5.3}, {"branch": 3, "at": "q = (1/5, 1/9, 0)", "equivalent_wavevectors": 4, "frequency_cm-1": 89, "speed_km_per_s": 7.4, "lifetime_ps": 5.3, "percent_of_heat": 3.3}, {"branch": 1, "at": "q = (1/5, 0, 0)", "equivalent_wavevectors": 2, "frequency_cm-1": 38, "speed_km_per_s": 4.1, "lifetime_ps": 24, "percent_of_heat": 2.9}, {"branch": 2, "at": "q = (0, 0, 1/7)", "equivalent_wavevectors": 2, "frequency_cm-1": 39, "speed_km_per_s": 4.0, "lifetime_ps": 22, "percent_of_heat": 2.6}, {"branch": 3, "at": "q = (1/5, 0, 1/7)", "equivalent_wavevectors": 4, "frequency_cm-1": 97, "speed_km_per_s": 6.7, "lifetime_ps": 4.5, "percent_of_heat": 2.4}, {"branch": 2, "at": "q = (0, 1/9, 1/7)", "equivalent_wavevectors": 4, "frequency_cm-1": 54, "speed_km_per_s": 4.4, "lifetime_ps": 11, "percent_of_heat": 2.4}, {"branch": 2, "at": "q = (1/5, 1/9, 1/7)", "equivalent_wavevectors": 8, "frequency_cm-1": 65, "speed_km_per_s": 4.1, "lifetime_ps": 6.9, "percent_of_heat": 2.4}, {"branch": 3, "at": "q = (1/5, 0, 0)", "equivalent_wavevectors": 2, "frequency_cm-1": 63, "speed_km_per_s": 6.8, "lifetime_ps": 7.1, "percent_of_heat": 2.4}], "heat_capacity_weighted_anharmonic_linewidth_percent_of_frequency": 4.7, "cubic_forces_at_classical_thermal_displacements_percent_of_harmonic": 19, "four_phonon_percent_of_heat_carrying_phonons_scattering": 9, "tunnelling_percent_of_conductivity": 20}, "ground_state": {"method": "r²SCAN", "program": "dft", "energy_above_hull_meV_per_atom": 77, "magnetic_order": "none"}, "notes_on_the_results": {"notes": ["The conductivity would be 8% higher without four-phonon scattering, and unchanged in the relaxation-time approximation.", "Our own correction for the longest sound waves, which phono3py's mesh samples poorly, gives 12% of the conductivity.", "Tunnelling isn't calculated again for the mean values without four-phonon scattering, with one isotope of each element and in grains, but is held at 0.99 W/(m K).", "By the fitted force constants, the lowest optical mode at Γ is 139 cm⁻¹, moving the atoms mostly along b, with 90% of its kinetic energy on Ga and 10% on O; and the lowest mode of the waves that double the cell, at q = (1/2, 0, 0), is 90 cm⁻¹, moving the atoms mostly along c, with 79% of its kinetic energy on Ga and 21% on O (12% on O2).", "At 600 K its phonons are strongly damped. Heat then also shifts their frequencies, which is left out, and can change the value by a third or more.", "A separate calculation of its harmonic spectrum, by frozen waves, found no imaginary mode at its own wavevectors.", "The remaining notes are on the crystal's structure and ground state.", "The crystal lies 77 meV per atom above another structure of this formula, a measured one (COD 2004987) in space group C2/m."]}, "run_times": {"this_property": ["Drawing of randomly displaced supercells: 3 s on 4 vCPUs (AMD EPYC).", "r²SCAN single point, 22 runs: from 13 s (60 atoms, 2×2×2 k-mesh) to 80 s (80 atoms, 4 k-points) on 4 vCPUs, summing to 10 min.", "r²SCAN single point, 51 runs: from 7 s (100 atoms, 4 k-points) to 24 s (100 atoms, 2×2×2 k-mesh) on 16 vCPUs, summing to 12 min.", "r²SCAN single point (100 atoms, 6 k-points): 3 s on one H100 GPU.", "r²SCAN DFPT permittivity and Born charges with their ground state (20 atoms, 75 k-points, further k-points of its own for the field's response): 19 s on 16 vCPUs (AMD EPYC).", "phono3py and FourPhonon, phonon Boltzmann transport with three-phonon scattering and randomly sampled four-phonon processes, after a fit of force constants to given forces (20 atoms, 315 three-phonon q-points): 5.4 min on 16 vCPUs (AMD EPYC).", "Together these used 5.5 vCPU-hours and 3 s of an H100."]}}